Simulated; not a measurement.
{"formula": "Fe3Co3Ge2", "space_group": "Pmmm", "property": "orbital make-up of the electronic states", "method": {"name": "r²SCAN, with Löwdin's projections of the states", "program": "our DFT code", "known_error": "In our tests on 61 crystals, our DFT code and VASP agreed within 0.05 eV on a centre and 1 point on a share nine times in ten, but another choice of orbitals often changes a share by 10 to 60% of itself, and typically moves a centre by 0.1 eV, or by 0.3 for an early metal's d and 0.7 for a metal's p."}, "notes": ["Our DFT code projects the states on free atoms' orbitals, made orthogonal by Löwdin's method, and our own script averages over energy, so counts and shares are approximate.", "A shell's centre is the mean energy of the middle 80% of its filled states, over all its element's atoms, and its marks are the means around their 10% and 90% points. Its count includes its share of the bonds, so a formally empty shell has one too.", "Energies are from the Fermi level, and states are counted down to −12 eV, or −17 for Ge 4s and Ge 4p. A shell may have gaps between its marks, so its centre is a mean and needn't be a level. Weight in a distant band can pull a mark far out, and the centre too.", "Densities of states are of both spins, and are converged to about 5%, except beside narrow peaks and in dips. Those at the Fermi level are averaged over about 0.1 eV, so beside a steep edge they take in its tail.", "The rest of the states lies in shells that aren't named, such as most elements' outer s, or in no orbital, as between the atoms. Most metals' empty p shells aren't projected on, so their neighbours' counts and shares take in part of that weight.", "The remaining notes are on the crystal's structure and ground state.", "r²SCAN puts the magnetic metals Cr, Fe and Co too low in energy beside many of their compounds, so one that has been made can seem unstable, most of all where that element is among its competing phases.", "r²SCAN can give a metal moments that are too large, or that the real one lacks, and can choose the wrong order."], "values": {"filled_shells": {"Fe 3d": {"electrons_per_atom": 6.8, "centre_eV": -2.86, "lower_mark_eV": -5.0, "upper_mark_eV": -0.9}, "Co 3d": {"electrons_per_atom": 7.9, "centre_eV": -2.32, "lower_mark_eV": -4.5, "upper_mark_eV": -0.8}, "Ge 4s": {"electrons_per_atom": 1.4, "centre_eV": -9.99, "lower_mark_eV": -12.0, "upper_mark_eV": -4.4}, "Ge 4p": {"electrons_per_atom": 3.1, "centre_eV": -4.87, "lower_mark_eV": -7.7, "upper_mark_eV": -1.8}}, "states_at_the_fermi_level_per_eV_per_atom": 0.3, "mean_states_per_eV_per_atom_in_ranges_from_the_fermi_level": {"−1.5 to 0 eV": 0.92, "−0.3 to 0 eV": 0.55, "0 to 0.3 eV": 0.29, "0 to 1.5 eV": 0.62}, "shares_at_the_fermi_level_percent": {"Co 3d": 35, "Fe 3d": 35, "Ge 4p": 16, "Ge 4s": 2, "the rest": 12}, "states_at_the_fermi_level_per_eV_per_atom_of_its_element": {"Fe 3d": 0.28, "Co 3d": 0.28, "Ge 4s": 0.022, "Ge 4p": 0.2}}, "structure": {"cell": {"a": 3.969, "b": 3.965, "c": 5.902}, "sites": [["Fe", "1a", 0, 0, 0], ["Fe", "2s", 0.5, 0, 0.2497], ["Co", "1c", 0, 0, 0.5], ["Co", "1f", 0.5, 0.5, 0], ["Co", "1h", 0.5, 0.5, 0.5], ["Ge", "2r", 0, 0.5, 0.2511]], "relaxed_in": "r²SCAN", "starting_structure": "a calculated one from the Alexandria database"}, "ground_state": {"method": "r²SCAN", "program": "our DFT code", "energy_above_hull_meV_per_atom": 70, "magnetic_order": "ferromagnetic"}, "notes_on_the_results": {"notes": ["Within 1.5 eV of the Fermi level the density of states, per eV and atom and averaged over about 0.1 eV, is highest (1.46) at the lower end of that range. Within 1.5 eV of the Fermi level it is lowest (0.28) at +0.10 eV."]}, "run_times": {"this_property": ["Our DFT code, r²SCAN single point with density of states (8 atoms, 486 k-points, 3,179-point k-mesh for the density of states, spin-polarised): 43 s on 16 vCPUs (AMD EPYC)."]}}